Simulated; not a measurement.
{"formula": "Ag2Sc2GeO6", "space_group": "C2/m", "property": "lattice thermal conductivity", "of": {"temperature_K": 300}, "method": {"name": "the phonons' Boltzmann equation with three-phonon, four-phonon and isotope scattering, and wave-like tunnelling between branches, on forces from r²SCAN", "program": "The DFT code, phono3py 4.13 and FourPhonon 1.3, with our own scripts for the force constants", "known_error": "In our test of r²SCAN near 300 K on 44 crystals that are bonded in three dimensions, it lay typically 13% above single crystals' measured values and 50% above polycrystals', and one in ten was off by a factor of 2."}, "notes": ["The conductivity is a mean over directions, for the perfect lattice as it is at 0 K, whether or not that survives to this temperature.", "The force constants were fitted to the forces in 128 randomly displaced supercells, with Born charges found by perturbation theory with r²SCAN.", "The strongest bonds set the cubic forces' share, which says little of a loosely held atom.", "The carriers' medians are weighted by the heat that each mode carries, and that of the free path needn't be the product of the other two. These medians follow whichever modes still carry the heat, so more scattering can raise them.", "Branches are counted from the lowest at each wavevector.", "The phonons' mesh has 810 wavevectors, and a listed mode's share of the heat is that of all its equivalent wavevectors together. The modes nearest Γ also stand for the longer waves that the mesh misses, so their shares, and those of the lowest frequencies, depend on the mesh. The four-phonon rates are sampled at random, so the lifetime and share of a mode that is scattered mostly that way can be far off.", "Tunnelling between branches is in the conductivity, and is left out of the shares of the heat and of the medians.", "The crystal is taken as perfectly ordered, and any mixing of its elements on one kind of site, as in a solid solution, would usually lower the conductivity, and greatly if their masses differ widely.", "An element's sites are numbered in the order in which the structure lists them.", "Wavevectors q are in the reciprocal axes of the conventional cell.", "The remaining notes are on the crystal's structure and ground state.", "r²SCAN puts Cu's and Ag's filled d levels too high, so such a compound's gap is typically 0.8 to 1.5 eV too narrow, and can close."], "values": {"conductivity_W_per_m_K": 13, "conductivity_by_axis_W_per_m_K": {"a": 10, "b": 9.5, "c": 17}, "principal_conductivities_W_per_m_K": [9.5, 9.9, 18], "isotopically_pure_conductivity_W_per_m_K": 13, "conductivity_in_100_nm_grains_W_per_m_K": 7.6, "conductivity_by_axis_within_one_100_nm_grain_W_per_m_K": {"a": 7.4, "b": 6.8, "c": 8.4}, "frequency_below_which_heat_is_carried_in_100_nm_grains_cm-1": {"50%": 115, "90%": 258}, "percent_of_heat_by_the_lowest_three_branches_in_100_nm_grains": 23, "lattice_thermal_diffusivity_mm2_per_s": 5.5, "isochoric_heat_capacity_MJ_per_m3_K": 2.3, "heat_carriers": {"median_free_path_nm": 39, "median_speed_km_per_s": 3.8, "median_lifetime_ps": 12, "percent_of_heat_capacity_that_carries_half_the_heat": 1.5}, "frequency_below_which_heat_is_carried_cm-1": {"50%": 70, "90%": 202}, "percent_of_heat_by_frequency_cm-1": {"0 to 50": 44, "50 to 100": 18, "100 to 150": 19, "150 to 200": 9, "200 to 250": 4, "250 to 300": 3, "over 300": 3}, "percent_of_heat_by_branch": {"1": 31, "2": 12, "3": 3, "4": 7, "5": 8, "6": 8, "7 to 33": 31}, "modes_that_carry_the_most_heat": [{"branch": 1, "at": "q = (1/9, 0, 0)", "equivalent_wavevectors": 2, "frequency_cm-1": 13, "speed_km_per_s": 5.6, "lifetime_ps": 190, "percent_of_heat": 6.4}, {"branch": 1, "at": "q = (1/9, 1/5, 0)", "equivalent_wavevectors": 4, "frequency_cm-1": 16, "speed_km_per_s": 4.6, "lifetime_ps": 110, "percent_of_heat": 4.0}, {"branch": 2, "at": "q = (1/9, 0, −1/9)", "equivalent_wavevectors": 2, "frequency_cm-1": 29, "speed_km_per_s": 6.2, "lifetime_ps": 88, "percent_of_heat": 3.2}, {"branch": 1, "at": "q = (1/9, 1/5, −1/9)", "equivalent_wavevectors": 4, "frequency_cm-1": 30, "speed_km_per_s": 5.6, "lifetime_ps": 50, "percent_of_heat": 2.6}, {"branch": 2, "at": "q = (0, 1/5, 1/9)", "equivalent_wavevectors": 4, "frequency_cm-1": 37, "speed_km_per_s": 3.7, "lifetime_ps": 56, "percent_of_heat": 1.3}, {"branch": 2, "at": "q = (1/9, 0, 0)", "equivalent_wavevectors": 2, "frequency_cm-1": 27, "speed_km_per_s": 3.4, "lifetime_ps": 86, "percent_of_heat": 1.0}, {"branch": 1, "at": "q = (2/9, 1/5, −1/9)", "equivalent_wavevectors": 4, "frequency_cm-1": 26, "speed_km_per_s": 3.7, "lifetime_ps": 57, "percent_of_heat": 1.0}, {"branch": 1, "at": "q = (0, 1/5, 1/9)", "equivalent_wavevectors": 4, "frequency_cm-1": 28, "speed_km_per_s": 3.2, "lifetime_ps": 57, "percent_of_heat": 1.0}], "heat_capacity_weighted_anharmonic_linewidth_percent_of_frequency": 2.5, "that_linewidth_without_four_phonon_scattering_percent": 1.5, "cubic_forces_at_classical_thermal_displacements_percent_of_harmonic": 16, "four_phonon_percent_of_heat_carrying_phonons_scattering": 16, "tunnelling_percent_of_conductivity": 3}, "structure": {"cell": {"a": 5.334, "b": 9.336, "c": 6.272, "beta": 99.34}, "sites": [["Ag", "4g", 0, 0.1589, 0], ["Sc", "4h", 0, 0.3379, 0.5], ["Ge", "2c", 0, 0, 0.5], ["O", "4i", 0.3304, 0, 0.6522], ["O", "8j", 0.1175, 0.1554, 0.3346]], "relaxed_in": "r²SCAN", "starting_structure": "a calculated one from the Alexandria database"}, "ground_state": {"method": "r²SCAN", "program": "dft", "energy_above_hull_meV_per_atom": 88, "magnetic_order": "none"}, "notes_on_the_results": {"notes": ["The direction of the lowest principal value lies along b.", "The conductivity would be 32% higher without four-phonon scattering, and 1% lower in the relaxation-time approximation. The rise without four-phonon scattering is more than those collisions' share suggests, partly since it rests on modes with little other scattering, which are sampled coarsely.", "Our own correction for the longest sound waves, which phono3py's mesh samples poorly, gives 11% of the conductivity.", "The grains' walls are taken to scatter every phonon. The conductivity in grains includes 0.36 W/(m K) of tunnelling, which was calculated again with the walls' scattering added to the modes' widths. The values by axis within one grain include tunnelling.", "By the fitted force constants, the lowest optical mode at Γ is 54 cm⁻¹, moving the atoms mostly along a, with 90% of its kinetic energy on Ag; and the lowest mode of the waves that double the cell, at q = (0, 0, 1/2), is 25 cm⁻¹, moving the atoms mostly along a, with 36% of its kinetic energy on O (23% on O2 and 13% on O1), 35% on Sc and 29% on Ge. Under 40 cm⁻¹ the fit can be off by tens of cm⁻¹, and can hide a weak instability. A mode can be low because its atoms are heavy, so these shares needn't show which atom is held most loosely.", "A separate calculation of its harmonic spectrum, by frozen waves, found no imaginary mode at its own wavevectors."]}, "run_times": {"this_property": ["Drawing of randomly displaced supercells: 1 s on 4 vCPUs (AMD EPYC).", "r²SCAN single point, 22 runs (55 atoms): from 8 s to 22 s (both of those: 2×2×2 k-mesh) on 16 vCPUs, summing to 5.7 min.", "r²SCAN single point, 110 runs: from 17 s (33 atoms, 6 k-points) to 50 s (55 atoms, 6 k-points) on 4 vCPUs (Intel Xeon), summing to 60 min.", "r²SCAN DFPT permittivity and Born charges with their ground state (11 atoms, 100 k-points, further k-points of its own for the field's response): 15 s on 16 vCPUs (Intel Xeon).", "phono3py and FourPhonon, phonon Boltzmann transport with three-phonon scattering and randomly sampled four-phonon processes, after a fit of force constants to given forces (11 atoms, 810 three-phonon q-points): 10 min on 16 vCPUs (AMD EPYC).", "Together these used 8.3 vCPU-hours."]}}